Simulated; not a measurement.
{"fragment": "MoCl5", "formula": "MoCl5", "covered_by": "B*, 26 in the cell, or 23.2 a nm²", "face": "Mo(110)", "about": "Part of a network of reactions for the thermal atomic layer deposition of Mo on itself. The slab was cut from the crystal at rev-vdW-DF2's lattice (a = 3.149 Å), and is 6.7 Å thick, with its lowest 50% of atoms held. In rev-vdW-DF2's tests of this slab with Cl, CO and an adatom, a finer k-mesh than the energies' moved an energy of adsorption by up to 0.03 eV (1.5%), a wider cell (where the site was the same) by 0.02 eV (0.8%), and more held layers by 0.02 eV (0.9%), where the percentages are of those energies' mean size. ", "method": "Plane-wave PAW DFT in our DFT code. rev-vdW-DF2 made the structures and vibrations, from starts that learned potentials proposed, and r²SCAN+rVV10, optB88-vdW and RPBE are single points on those structures. optB88-vdW is close kin to rev-vdW-DF2, so their agreement shows little. RPBE has no dispersion, so it binds large fragments too weakly, to the slab and to each other. A star marks what is adsorbed. Energies are electronic, with no zero-point energy unless they say so. PET-MAD ran with D3 dispersion. The slab is Mo64, with its lowest 32 atoms held, in a cell of 1.12 nm² by 27.5 Å, with a dipole correction. Its k-mesh is 2×2 shifted for structures and 3×3 for energies, which are extrapolated from a Gaussian smearing of 0.2 eV. Each energy had a search for lower electronic states. rev-vdW-DF2's also tested for a magnet, and the other methods have spin only where it found one. In a bond or a structure the slab's atoms are marked (s) and the layer's (l), and z is from the slab's highest atom under the layer alone. Atoms count as bonded within 1.22 times the sum of their covalent radii plus 0.1 Å, and hollows of different stacking aren't told apart. Wavenumbers are with the slab held still, so by the reduced mass the stretch of a bond to one of its atoms is too low, by up to about half where that atom is much the lighter. The layer is held still too, so the stretch of a heavy atom's bond to one of its light atoms can be several times too low. The layer serves as the surface. Its atoms stay near their places in the lowest arrangement found in which all touch the slab, and none of the slab's moves by over about 1.8 Å. Each energy is taken against that layer alone. Whatever the equation names is added to the whole layer. Whether such a layer would form, or last at a process's temperature, isn't tested here.", "the_layer_alone_in_rev-vdW-DF2": {"copies_by_their_bonds": {"B to 3 Mo": 22, "B to 4 Mo": 4}, "contacts_of_bonding_length_between_copies": {"B–B": 40}}, "known_errors": ["Against 9 binding energies of H, O and small molecules on Ru, Rh and Ir, derived from measurements, the mean absolute error was 0.33 eV (29% of the mean size) in rev-vdW-DF2, 0.49 (43%) in r²SCAN+rVV10, 0.33 (29%) in optB88-vdW and 0.29 (25%) in RPBE. In rev-vdW-DF2, all of them were too strong. RPBE's error is mostly that of NH₃ and two alkanes, which it binds too weakly or not at all. In rev-vdW-DF2, 7 differences between them of over 0.2 eV (0.61 on average) were 25% off, and 100% had the right sign. So rev-vdW-DF2 missed our pass mark (0.2 eV and 25%, with differences under 50% off and 85% right in sign). Trends between faces are barely tested. No measured case had a halogen, a precursor or a large ligand, or was on Mo or a compound.", "In all 26 whole reactions that were checked against tabulated enthalpies (of metal halides, carbonyls and RuO₄), all four methods put the way from the gaseous precursor to the film too far uphill, by a mean 1.6 to 1.9 eV a molecule (47% to 57% of the mean size). Their spread doesn't show this error, and how it's shared among the steps is unknown.", "That check is of clean faces. Among spectators only two values were checked, water's binding among O on Ru and CO's barrier to burning among O on Rh (with 0.44 of a layer, against the measured 0.5), and the mean absolute error was 0.18 eV (20% of the mean size) in rev-vdW-DF2, 0.33 (37%) in r²SCAN+rVV10, 0.18 (21%) in optB88-vdW and 0.27 (30%) in RPBE. These are too few for a pass.", "A lower arrangement may exist. A fragment that is no step's reactant has seldom had such a start.", "Of 161 random states and tops on covered faces, a search twice as long from another seed found one lower by over 0.1 eV for 29 (18%), by 1.12 eV at most, and only a higher one for 25. It found one for 1 of the 2 that had none.", "In 14 random cases with no spin in the narrower cells, VASP's r²SCAN+rVV10 gave the saddles' heights over their two ends within 0.008 eV of this program's on average (1.0% of their mean size), and 0.04 eV at worst."], "search": "The learned potential PET-MAD relaxed 112 starts, and then 96 changes to the lowest. The starts brought the free molecule down onto the layer, so a lower form may lie behind a barrier. Another learned potential relaxed the lowest again, with more starts. DFT relaxed 3 of the proposed structures.", "reaction": "MoCl5(g) → MoCl5*", "its_energy_eV": {"covered": {"rev-vdW-DF2": -1.31, "r²SCAN+rVV10": -1.55, "optB88-vdW": -1.39, "RPBE": -0.32, "range": "1.23 eV, 108% of their mean size (0.24 eV without RPBE)", "signs": "agree"}, "clean": {"rev-vdW-DF2": -6.33, "r²SCAN+rVV10": -6.95, "optB88-vdW": -6.17, "RPBE": -4.09}}, "rise_from_the_clean_face_eV": {"rev-vdW-DF2": 5.02, "r²SCAN+rVV10": 5.4, "optB88-vdW": 4.78, "RPBE": 3.77, "range": "1.63 eV, 34% of their mean size (0.62 eV without RPBE)", "signs": "agree"}, "in_rev-vdW-DF2": {"bonded": "Cl to 1 B", "bonded_on_the_clean_face": "Mo to 4 Mo; Cl to 3 Mo (×4)", "bonds_to_the_slab_Å": {"Cl6–B(l)": [1.85]}, "own_bonds_Å": {"Mo1–Cl2": 2.26, "Mo1–Cl3": 2.24, "Mo1–Cl4": 2.25, "Mo1–Cl5": 2.24, "Mo1–Cl6": 2.72}, "bader_charge_e": -0.45, "bader_charges_e": {"Mo1": 1.77, "Cl2": -0.41, "Cl3": -0.4, "Cl4": -0.41, "Cl5": -0.4, "Cl6": -0.61}, "work_function_eV": {"the_layer_alone": 5.95, "with_it": 5.89}, "moment_of_the_cell_μB": 1.67, "structure_Å": "Mo1 0.00 0.00 5.44; Cl2 -0.56 0.94 7.41; Cl3 -2.08 -0.38 4.72; Cl4 1.19 -1.70 6.30; Cl5 1.10 1.76 4.61; Cl6 0.79 -1.31 3.18; B(l) 0.16 -0.81 1.52"}, "notes": ["MoCl5* is bound differently on the clean face (Mo to 4 Mo; Cl to 3 Mo (×4)), so the two faces' values are of unlike states."], "doubts": ["Some of these results are doubtful; see the notes after them."], "notes_on_the_results": {"doubts": ["In rev-vdW-DF2 2 of 4 starts of MoCl5* on the clean face didn't stay as they were. The lowest of those became MoCl* + 4 Cl*, 1.61 eV below the given state, which may be short-lived.", "On PET-MAD 62 of 64 starts of MoCl5* on the clean face broke up, so it may split as it lands. Its state is only the lowest that stayed whole."]}, "run_times": ["a search for a fragment's layers with the learned potential PET-MAD (90 atoms): 1,291 s on 16 vCPUs (AMD EPYC).", "anneals by molecular dynamics, and relaxations with a learned potential, and not DFT (90 atoms): 108 s on one shared H100.", "relaxations with a learned potential, and not DFT, 2 runs (90 to 96 atoms): 1 to 24 s each on one shared H100.", "rev-vdW-DF2 relaxation of a slab in our DFT code, 8 runs (90 to 96 atoms): 45 to 917 s each on 16 vCPUs (AMD EPYC, Intel Xeon).", "rev-vdW-DF2 single point on a slab in our DFT code, with a search for lower electronic states, 4 runs (90 to 96 atoms): 60 to 711 s each on 16 vCPUs (AMD EPYC, Intel Xeon).", "a search for a fragment's poses with the learned potential PET-MAD (96 atoms): 544 s on 16 vCPUs (AMD EPYC).", "r²SCAN+rVV10 single point on a slab in our DFT code, with a search for lower electronic states, 2 runs (90 to 96 atoms): 189 to 983 s each on 16 vCPUs (AMD EPYC, Intel Xeon).", "optB88-vdW single point on a slab in our DFT code, with a search for lower electronic states, 2 runs (90 to 96 atoms): 83 to 438 s each on 16 vCPUs (AMD EPYC, Intel Xeon).", "RPBE single point on a slab in our DFT code, with a search for lower electronic states, 2 runs (90 to 96 atoms): 106 to 480 s each on 16 vCPUs (AMD EPYC, Intel Xeon).", "rev-vdW-DF2 force constants of an adsorbate by finite differences in our DFT code (96 atoms): 985 s on 16 vCPUs (AMD EPYC)."]}